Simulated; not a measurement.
{"formula": "Ag3Sn4", "space_group": "C2/m", "property": "orbital make-up of the electronic states", "method": {"name": "r²SCAN, with Löwdin's projections of the states", "program": "our DFT code", "known_error": "In our tests on 61 crystals, our DFT code and VASP agreed within 0.05 eV on a centre and 1 point on a share nine times in ten, but another choice of orbitals often changes a share by 10 to 60% of itself, and typically moves a centre by 0.1 eV, or by 0.3 for an early metal's d and 0.7 for a metal's p."}, "notes": ["Our DFT code projects the states on free atoms' orbitals, made orthogonal by Löwdin's method, and our own script averages over energy, so counts and shares are approximate.", "A shell's centre is the mean energy of the middle 80% of its filled states, over all its element's atoms, and its marks are the means around their 10% and 90% points. Its count includes its share of the bonds, so a formally empty shell has one too.", "Energies are from the Fermi level, and states are counted down to −12 eV, or −17 for Sn 5s and Sn 5p. A shell may have gaps between its marks, so its centre is a mean and needn't be a level. Weight in a distant band can pull a mark far out, and the centre too.", "Densities of states are of both spins, and are converged to about 5%, except beside narrow peaks and in dips. Those at the Fermi level are averaged over about 0.1 eV, so beside a steep edge they take in its tail.", "The rest of the states lies in shells that aren't named, such as most elements' outer s, or in no orbital, as between the atoms. Most metals' empty p shells aren't projected on, so their neighbours' counts and shares take in part of that weight.", "These states are calculated without spin–orbit coupling, which would split Sn 5p.", "The remaining notes are on the crystal's structure and ground state.", "r²SCAN puts grey tin, the reference for Sn, about 0.1 eV per atom too far below white tin, the metal (against the real difference in Mehl et al., arXiv:2010.07168). So a metal's formation energy can be about 0.1 eV too high for each Sn atom, as our fit to measured intermetallics also finds, with a wide scatter. That changes its energy above the hull only where elemental Sn is a competing phase."], "structure": {"cell": {"a": 13.237, "b": 4.437, "c": 5.873, "beta": 107.9}, "sites": [["Ag", "2a", 0, 0, 0], ["Ag", "4i", 0.2147, 0, 0.3364], ["Sn", "4i", 0.1752, 0, 0.8186], ["Sn", "4i", 0.4402, 0, 0.6772]], "relaxed_in": "r²SCAN", "starting_structure": "a calculated one from the Alexandria database"}, "values": {"filled_shells": {"Ag 4d": {"electrons_per_atom": 9.8, "centre_eV": -5.39, "lower_mark_eV": -6.4, "upper_mark_eV": -4.3}, "Sn 5s": {"electrons_per_atom": 1.7, "centre_eV": -6.99, "lower_mark_eV": -9.5, "upper_mark_eV": -1.9}, "Sn 5p": {"electrons_per_atom": 2.6, "centre_eV": -3.02, "lower_mark_eV": -7.1, "upper_mark_eV": -0.6}}, "states_at_the_fermi_level_per_eV_per_atom": 0.35, "mean_states_per_eV_per_atom_in_ranges_from_the_fermi_level": {"−1.5 to 0 eV": 0.41, "−0.3 to 0 eV": 0.37, "0 to 0.3 eV": 0.35, "0 to 1.5 eV": 0.38}, "shares_at_the_fermi_level_percent": {"Sn 5p": 69, "Sn 5s": 14, "Ag 4d": 7, "the rest": 10}, "states_at_the_fermi_level_per_eV_per_atom_of_its_element": {"Ag 4d": 0.06, "Sn 5s": 0.089, "Sn 5p": 0.43}}, "ground_state": {"method": "r²SCAN", "program": "our DFT code", "energy_above_hull_meV_per_atom": 108, "magnetic_order": "none"}, "notes_on_the_results": {"notes": ["Within 1.5 eV of the Fermi level the density of states, per eV and atom and averaged over about 0.1 eV, is highest (0.47) at the lower end of that range. Within 1.5 eV of the Fermi level it is lowest (0.34) at +0.35 eV."]}, "run_times": {"this_property": ["Our DFT code, r²SCAN single point with density of states (7 atoms, 567 k-points, 3,072-point k-mesh for the density of states): 48 s on 16 vCPUs (AMD EPYC)."]}}